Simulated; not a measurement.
{"material": "amorphous Si₈₂Al₁₈ oxynitride with 73% N", "nominal_atomic_percent": {"Al": 7.5, "N": 42.57, "O": 15.75, "Si": 34.18}, "how_its_cells_were_made": "The learned potential PET-MAD-S 1.6 cooled 6 melts of about 102 atoms (starting temperature 3800 to 4200 K) at 84 to 92 K/ps, with its pressure corrected to DFT's, to 45% of their starting temperature, and then to 300 K in a few ps. VASP, in r²SCAN+rVV10 without spin, then relaxed each glass's atoms and volume at 0 K. Springs kept the hot anions from pairing. So fast a quench leaves more disorder than a real glass has, and the composition may really crystallise or unmix.", "cell": "Number 3 of 6. One cell's values scatter about the glass's.", "atoms_in_the_cell": {"Al": 8, "N": 44, "O": 16, "Si": 35}, "structure": {"method": "A learned potential's quench, last relaxed in r²SCAN+rVV10 by our DFT code.", "cubic_cell_side_angstrom": 10.509, "positions_angstrom": {"Al": [[2.81, 7.76, 1.41], [1.43, 1.86, 1.21], [1.04, 2.71, 8.56], [7.83, 4.61, 9.65], [3.18, 10.44, 9.66], [9.59, 4.54, 7.17], [9.27, 0.31, 1.23], [2.36, 4.17, 2.67]], "N": [[2.26, 8.82, 9.54], [4.69, 10.01, 5.09], [7.16, 2.94, 9.93], [3.73, 0.41, 7.84], [0.3, 1.1, 2.61], [0.63, 3.67, 2.12], [2.12, 7.26, 5.41], [9.18, 9.52, 2.71], [8.83, 2.17, 1.47], [4.38, 4.38, 3.58], [7.01, 6.11, 10.42], [8.76, 0.32, 7.91], [8.6, 7.27, 2.1], [5.71, 2.67, 1.71], [1.98, 4.47, 4.53], [2.6, 6.2, 2.68], [4.62, 0.32, 0.37], [0.2, 8.99, 6.85], [0.33, 4.4, 8.41], [0.03, 6.81, 3.8], [6.51, 9.24, 3.64], [3.96, 5.3, 6.26], [6.73, 9.6, 6.61], [4.66, 7.21, 4.48], [2.79, 3.21, 7.94], [8.48, 8.07, 8.13], [4.23, 7.46, 10.41], [6.66, 4.0, 5.64], [9.74, 9.61, 10.29], [0.27, 7.16, 9.14], [6.86, 9.99, 9.27], [9.01, 3.05, 4.09], [4.22, 2.55, 5.74], [3.95, 8.12, 7.28], [9.22, 4.9, 0.37], [5.39, 4.45, 8.18], [10.0, 6.26, 6.54], [7.05, 1.36, 5.15], [0.94, 8.1, 1.33], [2.77, 6.0, 8.57], [6.46, 8.54, 1.1], [5.29, 5.92, 1.89], [6.12, 1.85, 7.62], [9.8, 0.61, 5.29]], "O": [[3.04, 2.63, 1.68], [2.04, 0.82, 0.03], [9.13, 2.92, 6.62], [7.94, 4.87, 7.9], [0.55, 2.72, 10.32], [8.42, 8.03, 5.36], [2.37, 9.95, 5.88], [4.45, 2.73, 9.89], [3.81, 8.75, 2.53], [6.54, 6.7, 6.74], [0.77, 1.24, 7.62], [0.8, 9.26, 4.09], [7.23, 0.5, 1.06], [1.41, 5.23, 0.17], [7.17, 4.38, 2.82], [8.28, 5.66, 4.63]], "Si": [[3.57, 4.09, 5.1], [3.74, 6.98, 5.96], [5.78, 2.94, 8.96], [5.71, 7.01, 0.58], [1.6, 6.16, 4.18], [8.55, 9.53, 9.06], [10.21, 0.19, 6.98], [7.48, 8.07, 6.74], [3.66, 4.72, 7.86], [4.25, 6.13, 3.21], [7.77, 4.21, 4.3], [6.11, 10.02, 0.29], [4.78, 8.83, 3.81], [9.89, 2.63, 2.69], [3.82, 9.74, 6.59], [3.53, 1.93, 7.2], [1.16, 5.69, 9.1], [3.35, 7.61, 8.93], [10.05, 7.57, 7.65], [10.28, 10.47, 3.78], [7.25, 2.21, 0.95], [0.22, 4.18, 0.54], [5.97, 2.45, 5.97], [10.21, 7.92, 2.49], [8.76, 1.96, 5.38], [5.62, 4.25, 2.38], [8.33, 6.17, 0.92], [9.37, 6.73, 5.06], [7.03, 0.34, 7.79], [6.52, 5.1, 7.02], [7.58, 8.68, 2.44], [4.38, 1.96, 0.84], [1.35, 8.77, 5.59], [6.41, 10.23, 5.06], [0.66, 8.53, 10.19]]}}, "density": {"method": "The volume that VASP's r²SCAN+rVV10 gave after the learned potential's quench.", "known_error": "It was 4% from the measured density (root mean square) in 45 oxide glasses and dense films.", "g_per_cm3": 2.96}, "thermal_conductivity": {"method": "Calculated by the harmonic theory of Allen and Feldman, in r²SCAN+rVV10 without spin, by our plane-wave PAW DFT code. That relaxed the cell's atoms again at its volume, to 0.003 eV/Å, and found its force constants by perturbation theory, at 500 eV and Γ. They were interpolated to 4×4×4 wavevectors, with the long-ranged forces of the Born charges. A mode's diffusivity sums its couplings to the others by the heat flux, and we gave that sum's delta function a Gaussian's standard deviation of 1.7 meV, which is four spacings of the lower half of the modes. The modes have Bose–Einstein statistics, and the structure is frozen at every temperature. Anharmonicity, the long free paths of sound waves, any electrons' heat and a film's interfaces are left out.", "known_error": "It usually reads low, and it failed its check on films. For about 55 bulk oxide glasses at room temperature, it gave a median 0.8 of the measured value, and 0.65 to 1.1 for eight in ten. About a quarter of those were measured as diffusivities, which we multiplied by our own heat capacities. For 19 oxide and nitride films the median was 0.8 too, but that range was 0.5 to 1.6, and it predicted the changes between one laboratory's films no better than assuming none. In–Zn and In–Ga–Zn oxides read 0.45 to 0.75, and no oxide of Hf or Zr could be checked. Other temperatures are nearly unchecked, and the cold values can be much lower still, as Si₃N₄'s was at 100 K.", "cautions": ["Some of these results are doubtful; see the notes after them."], "at_300_k_w_per_m_k": 1.32, "along_x_y_and_z_at_300_k_w_per_m_k": [1.3, 1.39, 1.28], "by_temperature_w_per_m_k": {"100 K": 0.478, "150 K": 0.779, "200 K": 1.01, "250 K": 1.19, "300 K": 1.32, "400 K": 1.5, "500 K": 1.61, "600 K": 1.68}, "notes_on_the_results": {"cautions": ["In this cell, halving or doubling the Gaussian changes the value at 100 K by 11%."]}}, "dielectric_response": {"method": "Perturbation theory in r²SCAN+rVV10 by our DFT code, on a shifted 2×2×2 mesh, with the ions' part from the harmonic modes at Γ. One soft mode can dominate that part in a cell.", "known_error": "These weren't themselves checked against measurements. In 356 oxide cells both constants were a median 2% above those of a method in VASP, whose static constant erred by about 25% against measured oxides. That one was 1.6 to 1.8 times too high for five of nine films with much La or Zr, and only 0.4 to 0.6 of the four highest measured constants, those of Nb₂O₅, SrTa₂O₆, LaLuO₃ and a bismuth borate.", "electronic_dielectric_constant": 3.66, "static_dielectric_constant": 8.63, "mean_born_charges_e": {"Al": 2.86, "N": -2.34, "O": -2.01, "Si": 3.21}}, "run_times": ["r²SCAN+rVV10 relaxation, perturbation theory with a field and Allen–Feldman sums in our DFT code (103 atoms): 349 s on 16 vCPUs (AMD EPYC)."]}